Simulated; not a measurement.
{"material": "Hf2Pd2In", "space_group": "P4/mbm (127)", "method": "Plane-wave PAW DFT in our DFT code, on a perfect, fully ordered crystal, which may really be disordered, or stable only at another pressure or temperature. The main method, r²SCAN, relaxed it at 0 K within its space group, and searched its primitive cell for a lower electronic or magnetic state. Its Fermi surface is in r²SCAN, PBEsol, LAK (the meta-GGA of Lebeda, Aschebrock and Kümmel), HSE06 and r²SCAN with spin–orbit coupling, all from that structure and any moments, with no further search. Spin–orbit coupling is left out unless it's named. The interpolated bands were cut into sheets at a row of energies, for a thermal mean at 295 K, and Chambers's formula was summed over the electrons' semiclassical orbits on them, without magnetic breakdown. Except in any section on phonons, the scattering isn't calculated. Every state is assumed to have either the same mean free path λ or the same relaxation time, whose size then cancels from the weak-field Hall coefficient. In r²SCAN with spin–orbit coupling the sheets are the program's coarser ones, since the run with the usual ones failed. The Hall tensors for assumed scattering in r²SCAN with spin–orbit coupling, at 295 K, and any bands' parts of them, come instead from further runs, in which our own code summed the weak-field limit of Chambers's formula over the sheets' triangles, with no orbits. Those sheets were cut at the usual accuracy.", "definitions": "The Hall tensor R is that of E = (R B) × J, and is negative for electrons. Its mean is a third of its trace. The Hall density is 1/|eR|, from that mean, and counts the carriers only for a single round pocket. ρλ is the resistivity times an equal path, and its mean is that of the mean conductivity. The Hall mobility is the size of the mean R over the mean resistivity, so in an anisotropic metal it mixes directions. It's left out where the anisotropy is extreme, or puts it above the mobility for every choice of axes. The ballistic conductance is per area of the named plane. x lies along a, y in the plane of a and b, and z at right angles to both.", "tests": "Our tests, as shares of a Hall tensor's largest component (or of 0.5e-10 m³/C, if that is more), for assumed scattering: in the main method, finer meshes and sheets moved about 4,000 metals' tensors at 0 K by a median 0.3%, about one in 100 by over 10%, and the worst by 56%. Our own sum over the triangles stands in for the orbits where the usual sheets failed, where ρλ differs over tenfold between directions, or where the tensors at 0 and 295 K lie very far apart. In PBEsol, VASP with BoltzTraP2 repeated 131 cells of up to 8 atoms within a median 2.5% for equal paths and 5% for equal times, though a tenth were over about 20% off, and the worst 73%. The finer settings moved the mean transverse magnetoresistance at 100 T nm by a median 0.3% of itself and up to 20%, where it's over 0.001%. HSE06's k-mesh is twice as coarse as the others', and neither it nor the phonons' meshes were tested.", "lab_check": "Our Hall coefficients missed their lab check, which was fixed beforehand for equal paths. In 15 nonmagnetic compounds at room temperature, two of them silicides and none an aluminide, the main method's differed from the measured ones by a median 59%, with one sign wrong, and 5 of 14 elements' signs were wrong too. For equal times the compounds' differed by 57%, with no sign wrong. With the phonons' own scattering they differed by 39%, with no sign wrong, in the 14 that gave a value. Most of the measurements are of films or were read off figures, and three doubtful ones were left out. Other studies of three of our worst misses, which we looked for only afterwards, differ from those used by up to tenfold and lie nearer to ours, so these figures may overstate our errors up to twofold.", "series": ["Crystals in P4/mbm with 2 In, 4 Pd and 4 X in the primitive cell: Hall coefficients"], "doubts": ["Some of these results are doubtful; see the notes after them."], "with_the_phonons'_scattering": "Its phonons weren't calculated, so its stability is unchecked too.", "Hall_coefficient_at_295_K_for_assumed_scattering_1e-10_m3_C": {"r²SCAN": {"equal_mean_free_paths": {"field along a": 0.359, "field along c": 5.45, "mean": 2.06}, "equal_relaxation_times": {"field along a": 1.97, "field along c": 7.92, "mean": 3.95}}, "PBEsol": {"equal_mean_free_paths": {"field along a": 0.42, "field along c": 4.93, "mean": 1.92}, "equal_relaxation_times": {"field along a": 2.0, "field along c": 7.1, "mean": 3.71}}, "LAK": {"equal_mean_free_paths": {"field along a": 0.049, "field along c": 4.41, "mean": 1.5}, "equal_relaxation_times": {"field along a": 1.75, "field along c": 8.09, "mean": 3.86}}, "HSE06": {"equal_mean_free_paths": {"field along a": 0.754, "field along c": 7.16, "mean": 2.89}, "equal_relaxation_times": {"field along a": 2.13, "field along c": 9.75, "mean": 4.67}}, "r²SCAN with spin–orbit coupling": {"equal_mean_free_paths": {"field along a": 0.551, "field along c": 6.48, "mean": 2.53}, "equal_relaxation_times": {"field along a": 2.68, "field along c": 9.29, "mean": 4.88}}}, "its_mean_for_equal_paths": {"sign": "All 5 methods with a value have it positive, though they share that assumption.", "range_across_methods_1e-10_m3_C": 1.39, "as_percent_of_their_mean_size": 64.0}, "from_that_mean": {"r²SCAN": {"sign": "as of holes", "Hall_density_1e22_per_cm3": 3.04, "Hall_density_per_atom": 0.575, "Hall_mobility_for_each_nm_of_path_cm2_V_s": 1.25}, "PBEsol": {"sign": "as of holes", "Hall_density_1e22_per_cm3": 3.24, "Hall_density_per_atom": 0.614, "Hall_mobility_for_each_nm_of_path_cm2_V_s": 1.18}, "LAK": {"sign": "as of holes", "Hall_density_1e22_per_cm3": 4.15, "Hall_density_per_atom": 0.787, "Hall_mobility_for_each_nm_of_path_cm2_V_s": 0.921}, "HSE06": {"sign": "as of holes", "Hall_density_1e22_per_cm3": 2.16, "Hall_density_per_atom": 0.409, "Hall_mobility_for_each_nm_of_path_cm2_V_s": 1.74}, "r²SCAN with spin–orbit coupling": {"sign": "as of holes", "Hall_density_1e22_per_cm3": 2.47, "Hall_density_per_atom": 0.468, "Hall_mobility_for_each_nm_of_path_cm2_V_s": 1.51}}, "by_band_in_r²SCAN_for_equal_paths": {"about": "The bands near the Fermi level, upwards in energy, but for those with next to no part. Two that a screw axis sticks together on a face of the zone count as one.", "bands": [{"percent_of_the_conductivity": 16.5, "part_of_the_mean_Hall_coefficient_1e-10_m3_C": 3.43}, {"percent_of_the_conductivity": 52.2, "part_of_the_mean_Hall_coefficient_1e-10_m3_C": -1.26}, {"percent_of_the_conductivity": 31.4, "part_of_the_mean_Hall_coefficient_1e-10_m3_C": -0.116}]}, "magnetoresistance": {"about": "The rise of the resistivity in a field, in % and to no finer than 0.001, for equal paths. It depends only on the field times the path. A mean is over fields and currents along x, y and z. These values have no lab check.", "transverse_mean": {"r²SCAN": {"100 T nm": 1.6, "1000 T nm": 43.0}, "PBEsol": {"100 T nm": 1.5, "1000 T nm": 45.0}, "LAK": {"100 T nm": 1.7, "1000 T nm": 43.0}, "HSE06": {"100 T nm": 1.6, "1000 T nm": 40.0}, "r²SCAN with spin–orbit coupling": {"100 T nm": 2.1, "1000 T nm": 55.0}}, "longitudinal_mean": {"r²SCAN": {"100 T nm": 1.5, "1000 T nm": 30.0}, "PBEsol": {"100 T nm": 1.4, "1000 T nm": 31.0}, "LAK": {"100 T nm": 1.6, "1000 T nm": 29.0}, "HSE06": {"100 T nm": 1.5, "1000 T nm": 27.0}, "r²SCAN with spin–orbit coupling": {"100 T nm": 1.3, "1000 T nm": 22.0}}, "in_r²SCAN_at_100_T_nm": {"field along x": {"current along x": 2.1, "current along y": 2.8, "current along z": 0.95}, "field along y": {"current along x": 2.8, "current along y": 2.1, "current along z": 0.95}, "field along z": {"current along x": 1.0, "current along y": 1.0, "current along z": 0.23}}}, "Fermi_surface": {"r²SCAN": {"rho_lambda_1e-16_ohm_m2": {"along a": 33.0, "along c": 8.16, "mean": 16.4}, "mean_speed_1e5_m_s": 5.26, "ballistic_conductance_1e15_S_m2": {"(001)": 0.705, "(100)": 0.289, "(110)": 0.265, "(101)": 0.655, "(111)": 0.618}}, "PBEsol": {"rho_lambda_1e-16_ohm_m2": {"along a": 32.2, "along c": 8.23, "mean": 16.3}, "mean_speed_1e5_m_s": 4.84, "ballistic_conductance_1e15_S_m2": {"(001)": 0.705, "(100)": 0.298, "(110)": 0.274, "(101)": 0.654, "(111)": 0.617}}, "LAK": {"rho_lambda_1e-16_ohm_m2": {"along a": 34.0, "along c": 8.0, "mean": 16.3}, "mean_speed_1e5_m_s": 5.46, "ballistic_conductance_1e15_S_m2": {"(001)": 0.714, "(100)": 0.282, "(110)": 0.259, "(101)": 0.663, "(111)": 0.625}}, "HSE06": {"rho_lambda_1e-16_ohm_m2": {"along a": 34.9, "along c": 8.09, "mean": 16.6}, "mean_speed_1e5_m_s": 6.11, "ballistic_conductance_1e15_S_m2": {"(001)": 0.706, "(100)": 0.275, "(110)": 0.254, "(101)": 0.654, "(111)": 0.617}}, "r²SCAN with spin–orbit coupling": {"rho_lambda_1e-16_ohm_m2": {"along a": 35.1, "along c": 8.18, "mean": 16.7}, "mean_speed_1e5_m_s": 5.15, "ballistic_conductance_1e15_S_m2": {"(001)": 0.699, "(100)": 0.273, "(110)": 0.253, "(101)": 0.648, "(111)": 0.611}}}, "at_0_K": {"Hall_coefficient_1e-10_m3_C": {"r²SCAN": {"equal_mean_free_paths": {"field along a": 0.192, "field along c": 4.71, "mean": 1.7}, "equal_relaxation_times": {"field along a": 1.85, "field along c": 7.68, "mean": 3.79}}}, "largest_change_of_a_component_with_finer_meshes_and_sheets_in_r²SCAN": {"equal_mean_free_paths": {"1e-10_m3_C": 0.01, "percent_of_the_largest_component": 0.2}, "equal_relaxation_times": {"1e-10_m3_C": 0.019, "percent_of_the_largest_component": 0.3}}}, "copper_calculated_likewise": {"Hall_coefficient_at_295_K_1e-10_m3_C": {"with_the_phonons'_scattering": {"r²SCAN": -0.399, "PBEsol": -0.389, "RPBE": -0.477}, "equal_mean_free_paths": {"r²SCAN": -0.357, "PBEsol": -0.358, "LAK": -0.35, "HSE06": -0.375}, "equal_relaxation_times": {"r²SCAN": -0.452, "PBEsol": -0.453, "LAK": -0.444, "HSE06": -0.472}}, "transverse_magnetoresistance_at_100_T_nm_percent": {"r²SCAN": 0.027, "PBEsol": 0.027, "LAK": 0.027, "HSE06": 0.028}}, "structure_in_r²SCAN": {"conventional_cell": {"lengths_A": [7.4971, 7.4971, 3.369], "angles_deg": [90.0, 90.0, 90.0]}, "primitive_vectors_A": [[7.4971, 0.0, 0.0], [0.0, 7.4971, 0.0], [0.0, 0.0, 3.369]], "fractional_sites": [["Hf", 0.1668, 0.6668, 0.0], ["Hf", 0.8332, 0.3332, 0.0], ["Hf", 0.3332, 0.1668, 0.0], ["Hf", 0.6668, 0.8332, 0.0], ["Pd", 0.3703, 0.8703, 0.5], ["Pd", 0.6297, 0.1297, 0.5], ["Pd", 0.1297, 0.3703, 0.5], ["Pd", 0.8703, 0.6297, 0.5], ["In", 0.0, 0.0, 0.5], ["In", 0.5, 0.5, 0.5]]}, "notes_on_the_results": {"doubts": ["In HSE06 the program warned of a possible lower state, with a gap or unpaired spins, though true metals can get that warning too. None was searched for.", "In r²SCAN its ρλ differs 4-fold between directions, so a polycrystal's Hall coefficient can lie far from this mean."]}, "run_times": ["r²SCAN relaxation of the crystal, with a search for lower electronic states, in our DFT code (10 atoms): 156 s on 32 vCPUs (Intel Xeon).", "r²SCAN Fermi sheets at 295 K, with their orbits in a magnetic field, in our DFT code (10 atoms): 87 s on 16 vCPUs (AMD EPYC 9R45).", "r²SCAN Fermi sheets at 0 K, with their orbits in a magnetic field, in our DFT code, 2 runs (10 atoms): 30 to 84 s each on 16 vCPUs (Intel Xeon).", "PBEsol Fermi sheets at 295 K, with their orbits in a magnetic field, in our DFT code (10 atoms): 75 s on 16 vCPUs (AMD EPYC).", "LAK Fermi sheets at 295 K, with their orbits in a magnetic field, in our DFT code (10 atoms): 125 s on 16 vCPUs (Intel Xeon).", "HSE06 Fermi sheets at 295 K, with their orbits in a magnetic field, in our DFT code (10 atoms): 295 s on 16 vCPUs (Intel Xeon).", "r²SCAN with spin–orbit coupling Fermi sheets at 295 K, with their orbits in a magnetic field, in our DFT code, in which at least one calculation stopped for want of memory: 209 s on 16 vCPUs (AMD EPYC 9755).", "r²SCAN with spin–orbit coupling Fermi sheets at 295 K, with their orbits in a magnetic field, in our DFT code (10 atoms): 165 s on 16 vCPUs (Intel Xeon).", "r²SCAN with spin–orbit coupling Fermi sheets at 295 K, for the sum over their triangles, in our DFT code, 2 runs (10 atoms): 78 to 474 s each on 16 vCPUs (AMD EPYC)."]}